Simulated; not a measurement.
{"series": "SiOCH(CH3)2* → CH3CH(CH3)O* + Si*, on the clean faces of conductors", "what_changes": "the face", "about": "These values are gathered from the members' own records, and the series may have further members that aren't given here. A pair of members is compared in the methods that have both. The methods disagree on it if two put it in opposite orders, each by more than any stated margin, and it's otherwise too close to tell if one is within that margin. Signs are counted likewise. A percentage is null where the mean size is within the margin. Agreement between methods doesn't show that they're right.", "quantities": [{"quantity": "the reaction's energy, in eV", "methods_and_checks": ["Plane-wave PAW DFT. rev-vdW-DF2 made the structures and vibrations, from starts that learned potentials proposed, and r²SCAN+rVV10, optB88-vdW and RPBE are single points on those structures. optB88-vdW is close kin to rev-vdW-DF2, so their agreement shows little, and RPBE has no dispersion, so it binds large fragments too weakly. A star marks what is adsorbed. Each fragment is alone in its cell on a clean face, where a film that grows is crowded and rough. Energies are electronic, with no zero-point energy unless they say so. Against 9 binding energies of H, O and small molecules on Ru, Rh and Ir, derived from measurements, the mean absolute error was 0.33 eV (29% of the mean size) in rev-vdW-DF2, 0.49 (43%) in r²SCAN+rVV10, 0.33 (29%) in optB88-vdW and 0.29 (25%) in RPBE. In rev-vdW-DF2, all of them were too strong. RPBE's error is mostly that of NH₃ and two alkanes, which it binds too weakly or not at all. In rev-vdW-DF2, 7 differences between them of over 0.2 eV (0.61 on average) were 25% off, and 100% had the right sign. So rev-vdW-DF2 missed our pass mark (0.2 eV and 25%, with differences under 50% off and 85% right in sign). Trends between faces are barely tested. No measured case had a halogen, a precursor or a large ligand, or was on Mo or a compound."], "members": [{"member": "C49-TiSi₂(021)", "rev-vdW-DF2": -0.25, "r²SCAN+rVV10": -0.29, "optB88-vdW": -0.33, "RPBE": 0.14}, {"member": "C54-TiSi₂(111)", "note": "Si* moves an atom of the slab by 0.77 Å, so it doesn't simply lie on the face as that was cut.", "rev-vdW-DF2": -0.02, "r²SCAN+rVV10": -0.08, "optB88-vdW": -0.07, "RPBE": 0.11}, {"member": "C54-TiSi₂(131)", "rev-vdW-DF2": -0.45, "r²SCAN+rVV10": -0.44, "optB88-vdW": -0.46, "RPBE": -0.62}, {"member": "Ti₅Si₃(0001)", "note": "SiOCH(CH3)2* has no spin in r²SCAN+rVV10, which would make the slab a stronger magnet. Its energy includes rev-vdW-DF2's change with spin less the clean slab's, of -0.01 eV. SiOCH(CH3)2* had the program's warning on its electronic state: unconfirmed state. CH3CH(CH3)O* has no spin in r²SCAN+rVV10, which would make the slab a stronger magnet. Its energy includes rev-vdW-DF2's change with spin less the clean slab's, of -0.03 eV. CH3CH(CH3)O* had the program's warning on its electronic state: unconfirmed state. Si* has no spin in r²SCAN+rVV10, which would make the slab a stronger magnet. Its energy includes rev-vdW-DF2's change with spin less the clean slab's, of -0.01 eV. Si* had the program's warning on its electronic state: unconfirmed state.", "rev-vdW-DF2": -1.31, "r²SCAN+rVV10": -1.43, "optB88-vdW": -1.29, "RPBE": -0.91}], "agreement": {"margin": 0.05, "all methods but RPBE": {"on_each_member's_sign": {"agree": 3, "disagree": 0, "too_close_to_tell": 1}, "on_each_pair's_order": {"agree": 6, "disagree": 0}}, "all methods": {"on_each_member's_sign": {"agree": 2, "disagree": 2}, "on_each_pair's_order": {"agree": 5, "disagree": 0, "too_close_to_tell": 1}}, "r²SCAN+rVV10 against rev-vdW-DF2": {"on_each_member's_sign": {"agree": 3, "disagree": 0, "too_close_to_tell": 1}, "on_each_pair's_order": {"agree": 6, "disagree": 0}, "mean_difference": -0.0525, "mean_absolute_difference_as_percent_of_the_mean_size": 11.3, "mean_absolute_difference_in_changes_between_members_as_percent_of_their_mean_size": 10.1}, "optB88-vdW against rev-vdW-DF2": {"on_each_member's_sign": {"agree": 3, "disagree": 0, "too_close_to_tell": 1}, "on_each_pair's_order": {"agree": 6, "disagree": 0}, "mean_difference": -0.03, "mean_absolute_difference_as_percent_of_the_mean_size": 7.9, "mean_absolute_difference_in_changes_between_members_as_percent_of_their_mean_size": 8.4}, "RPBE against rev-vdW-DF2": {"on_each_member's_sign": {"agree": 2, "disagree": 1, "too_close_to_tell": 1}, "on_each_pair's_order": {"agree": 5, "disagree": 0, "too_close_to_tell": 1}, "mean_difference": 0.188, "mean_absolute_difference_as_percent_of_the_mean_size": 53.7, "mean_absolute_difference_in_changes_between_members_as_percent_of_their_mean_size": 48.4}}}, {"quantity": "the barrier, as the rise from the reactants to the highest of them, the top and the products, in eV", "methods_and_checks": ["Plane-wave PAW DFT. rev-vdW-DF2 made the structures and vibrations, from starts that learned potentials proposed, and r²SCAN+rVV10, optB88-vdW and RPBE are single points on those structures. optB88-vdW is close kin to rev-vdW-DF2, so their agreement shows little, and RPBE has no dispersion, so it binds large fragments too weakly. A star marks what is adsorbed. Each fragment is alone in its cell on a clean face, where a film that grows is crowded and rough. Energies are electronic, with no zero-point energy unless they say so. Against 15 barriers of small molecules on Ru, Rh, Ir and NiAl, derived from measurements (three are those of functionals that match molecular beams, one of them RPBE), the mean absolute error was 0.41 eV (46% of the mean size) in rev-vdW-DF2, 0.50 (55%) in r²SCAN+rVV10, 0.35 (39%) in optB88-vdW and 0.16 (18%) in RPBE. On average rev-vdW-DF2 put the 7 from the gas 0.56 eV (77%) too low, the 5 splittings on the surface 0.29 eV (31%) too low and the 3 recombinations 0.28 eV (22%) too high. In rev-vdW-DF2, 29 differences between them of over 0.2 eV (0.87 on average) were 58% off, and 86% had the right sign. So rev-vdW-DF2 missed our pass mark (0.2 eV and 25%, with differences under 50% off and 85% right in sign). RPBE met it. Trends between faces are barely tested. No measured case had a halogen, a precursor or a large ligand, or was on Mo or a silicide."], "members": [{"member": "C49-TiSi₂(021)", "rev-vdW-DF2": 0.88, "r²SCAN+rVV10": 1.0, "optB88-vdW": 0.91, "RPBE": 1.02}, {"member": "C54-TiSi₂(111)", "note": "Si* moves an atom of the slab by 0.77 Å, so it doesn't simply lie on the face as that was cut.", "r²SCAN+rVV10": 1.0, "optB88-vdW": 0.85, "RPBE": 0.88}, {"member": "C54-TiSi₂(131)", "rev-vdW-DF2": 0.12, "r²SCAN+rVV10": 0.18, "optB88-vdW": 0.11, "RPBE": 0.08}, {"member": "Ti₅Si₃(0001)", "note": "SiOCH(CH3)2* has no spin in r²SCAN+rVV10, which would make the slab a stronger magnet. Its energy includes rev-vdW-DF2's change with spin less the clean slab's, of -0.01 eV. SiOCH(CH3)2* had the program's warning on its electronic state: unconfirmed state. CH3CH(CH3)O* has no spin in r²SCAN+rVV10, which would make the slab a stronger magnet. Its energy includes rev-vdW-DF2's change with spin less the clean slab's, of -0.03 eV. CH3CH(CH3)O* had the program's warning on its electronic state: unconfirmed state. Si* has no spin in r²SCAN+rVV10, which would make the slab a stronger magnet. Its energy includes rev-vdW-DF2's change with spin less the clean slab's, of -0.01 eV. Si* had the program's warning on its electronic state: unconfirmed state. The top has no spin in r²SCAN+rVV10, which would make the slab a stronger magnet. Its energy includes rev-vdW-DF2's change with spin less the clean slab's, of -0.01 eV. The top had the program's warning on its electronic state: unconfirmed state.", "rev-vdW-DF2": 0.32, "r²SCAN+rVV10": 0.41, "optB88-vdW": 0.3, "RPBE": 0.25}]}]}